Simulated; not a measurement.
{"formula": "K3Sb", "space_group": "Fm-3m", "property": "doping limits", "method": {"name": "r²SCAN+rVV10 supercells of the charged native defects, at one k-point, corrected for their size, and set against HSE06's band edges", "program": "VASP 6.6.1, with our DFT code for the band edges and the permittivity, and pydefect 0.10.1 for the correction", "known_error": "Where two crystals' limits differed by 0.75 eV or more, the one with the lower value had reached the higher measured carrier density in 26 of 26 p-type pairs, mostly against three oxides, and 36 of 47 n-type ones, and in wide gaps the limits can be too hopeful by 0.7 eV or more."}, "notes": ["A limit is the Fermi level at which the first of these native defects costs nothing, and says nothing of whether a dopant dissolves or is shallow.", "The remaining notes are on the crystal's structure and ground state.", "The gap in r²SCAN+rVV10 is typically 20 to 30% too narrow, by our tests.", "With spin–orbit coupling a gap in r²SCAN+rVV10 is usually too narrow, so it needn't be nearer the real one than the gap without."], "caution": "Some of these results are doubtful; see the notes after them.", "structure": {"cell": {"a": 8.382}, "sites": [["K", "4a", 0, 0, 0], ["K", "8c", 0.25, 0.25, 0.25], ["Sb", "4b", 0.5, 0.5, 0.5]], "relaxed_in": "r²SCAN+rVV10", "starting_structure": "a measured one from the Crystallography Open Database"}, "values": {"host_band_gap_eV": 1.47, "p_type_limit_above_valence_band_eV": null, "n_type_limit_below_conduction_band_eV": 0.42, "growth_for_these_limits": "the best for each doping"}, "ground_state": {"method": "r²SCAN+rVV10", "program": "our DFT code", "energy_above_hull_meV_per_atom": 0, "magnetic_order": "none"}, "notes_on_the_results": {"notes": ["The limits are from vacancies of K and Sb; interstitial K and Sb; the antisites Sb on K and K on Sb. Net charges are in brackets, with any spin. With its electrons paired, each is taken at its usual charges, or, if it has none, at growing charges of both signs, up to one that is too great for it, and beyond 4 only as far as its ions' full charges lead. Unpaired electrons are tried where one of those states has a level for them. A listed state needn't be the defect's stable one anywhere in the gap, and at a high charge may include carriers that the host traps beside it. The supercell has 48 atoms, and its images lie 11.9 Å apart. There, at one mean-value k-point, away from Γ, VASP relaxed 55 defect structures with PBEsol, and then, with r²SCAN+rVV10, each defect's best at each charge that it held. A relaxation stops, often at its first step in the second functional, once it is predicted to gain under 4 meV more in the first or 8 meV in the second, and that gain is counted. One that runs out of steps may have up to 50 meV left. The size correction (after Kumagai and Oba) uses a static permittivity of 14.3.", "Aligned by the mean electrostatic potential, HSE06's valence-band top lies 0.19 eV below r²SCAN+rVV10's, and its conduction-band bottom 0.11 eV below r²SCAN+rVV10's, whose gap is 1.39 eV with the supercell's settings. These values leave out spin–orbit coupling, which narrows the ground state's gap by 0.13 eV. The chemical potentials are bounded by the crystal's competing phases, calculated in our DFT code with r²SCAN+rVV10 at 0 K. Any lower form of its own formula is ignored.", "p-type limit: not settled, since the whole cell rearranged around interstitial Sb (3+) and Sb on K (4+), which might pin first. The structures that did settle put it at −0.19 eV or more, counted from the valence-band top into the gap. Only with the Fermi level at that value would the Sb vacancy (3+) and Sb on K (2+) cost nothing. This is with chemical potentials, counted from the elements at 0 K, of −0.41 eV for K and −0.95 eV for Sb.", "In that growth, with the Fermi level at the valence-band top, the formation energies, in the order in which the donors would pin it, are 0.57 eV for the Sb vacancy (3+), 0.38 eV for Sb on K (2+), 0.40 eV for the Sb vacancy (2+, spin 1/2), 1.72 eV for K on Sb (3+, spin 1/2), 1.67 eV for K on Sb (2+), 0.98 eV for Sb on K (+, spin 1/2), 1.09 eV for the Sb vacancy (+), 1.17 eV for interstitial Sb (+, spin 1) and 2.80 eV for K on Sb (+, spin 1/2). Where a defect costs more at a greater charge, by these energies it never takes that charge with the Fermi level in the gap. For interstitial K (+) there is only a rough estimate from PBEsol, by which it would pin the Fermi level later. Around the Sb vacancy (3+), its 14 nearest K (at first 3.63 to 4.19 Å away) move by 0.1 to 0.4 Å outwards.", "n-type limit: 0.42 eV, counted from the conduction-band bottom into the gap. With the Fermi level there, the K vacancy (−) costs nothing. This is in the growth that favours n-type doping most, with chemical potentials, counted from the elements at 0 K, of 0.00 eV for K and −2.20 eV for Sb, in equilibrium with elemental K.", "In that growth, with the Fermi level at the conduction-band bottom, the formation energies, in the order in which the acceptors would pin it, are −0.42 eV for the K vacancy (−), 1.59 eV for Sb on K (2−), 3.95 eV for Sb on K (4−), 3.16 eV for Sb on K (3−, spin 1/2) and 1.98 eV for Sb on K (−, spin 1/2). Where a defect costs more at a greater charge, by these energies it never takes that charge with the Fermi level in the gap. For the Sb vacancy (3−), interstitial Sb (−), a lower form of Sb on K (2−), K on Sb (2−) and K on Sb (4−) there is only a rough estimate from PBEsol, by which each would pin the Fermi level later. Around the K vacancy (−), one K atom nearby moves 1.3 Å, to lie between two empty sites, and then has 9 K at 3.54 to 4.11 Å and 3 Sb at 3.62 to 3.66 Å, while 3 other K atoms move 1.0 to 1.1 Å towards the site.", "Interstitial Sb (2+) and K on Sb (4+) are left out, since each doesn't hold that charge here, and takes electrons from the valence band or from distant atoms. The Sb vacancy (−) and interstitial Sb (3−) are left out, since each doesn't hold that charge here, and gives electrons to the conduction band or to distant atoms. Whether a defect holds a charge was tested only in PBEsol or r²SCAN, so a state that is left out might be held with the Fermi level between r²SCAN's band edge and HSE06's.", "Another form of this crystal is 1 meV per atom lower, so this one may be unstable to a distortion that this supercell can't hold."]}, "run_times": {"this_property": ["Our DFT code, r²SCAN single point, 2 runs (4 atoms): 6 s (4×4×4 k-mesh) and 6 s (7×7×7 k-mesh) on 4 vCPUs (AMD EPYC).", "Our DFT code, r²SCAN single point with band energies, 2 runs (4 atoms, 4×4×4 k-mesh): 5 s (bands at 2 k-points) and 7 s (bands at 32 k-points) on 4 vCPUs (AMD EPYC).", "Our DFT code, HSE06 single point (4 atoms, 5×5×5 k-mesh): 11 s on 16 vCPUs (AMD EPYC).", "Our DFT code, r²SCAN single point with band energies (4 atoms, 5×5×5 k-mesh, bands at 4 k-points): 5 s on 4 vCPUs (AMD EPYC).", "Our DFT code, r²SCAN DFPT Γ-point phonons, permittivity and Born charges with their ground state (4 atoms, 6×6×6 k-mesh, further k-points of its own for the field's response): 28 s on 4 vCPUs (AMD EPYC).", "pydefect, finite-size charge corrections, 70 runs: 2 to 3 s each on 4 vCPUs, summing to 2.5 min.", "Its runs, timed or not, include those on the perfect crystal, and any on an element, but not those behind its hull of competing phases."]}}